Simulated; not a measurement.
{"formula": "Zr2TiNi3PdAs4", "space_group": "Pm", "property": "plasma frequency and Fermi velocity", "method": {"name": "r²SCAN", "program": "The DFT code and BoltzTraP2 26.3.1", "known_error": "In our tests on 28 metals, its plasma frequencies missed the measured ones by 13% in the median and were mostly too high, most of all in the magnets Fe and FeSn, at 1.7 and 2.6 times the measured."}, "notes": ["BoltzTraP2 interpolated the bands from 819 irreducible k-points. The sums over the Fermi surface are at 300 K, without spin–orbit coupling. The plasma frequency is Drude's, unscreened. All electrons are taken to have one mean free path λ, which isn't calculated. Correlations that make electrons heavier are left out."], "caution": "Some of these results are doubtful; see the notes after them.", "structure": {"cell": {"a": 6.541, "b": 3.774, "c": 7.249, "beta": 90.39}, "sites": [["Zr", "1a", 0, 0, 0], ["Zr", "1a", 0.4913, 0, 0.1374], ["Ti", "1b", 0.5491, 0.5, 0.515], ["Ni", "1a", 0.4008, 0, 0.7614], ["Ni", "1b", 0.1864, 0.5, 0.264], ["Ni", "1b", 0.6459, 0.5, 0.8792], ["Pd", "1a", 0.8924, 0, 0.3944], ["As", "1a", 0.2746, 0, 0.4574], ["As", "1a", 0.7636, 0, 0.7091], ["As", "1b", 0.2789, 0.5, 0.924], ["As", "1b", 0.7834, 0.5, 0.1934]], "relaxed_in": "r²SCAN", "starting_structure": "a calculated one from the Open Quantum Materials Database"}, "values": {"plasma_frequency_eV": 1.13, "rms_fermi_velocity_1e5_m_per_s": 2.32, "resistivity_times_mean_free_path_1e-16_ohm_m2": 94.2, "lowest_plasma_frequency_eV": 0.95, "highest_plasma_frequency_eV": 1.24, "resistivity_times_mean_free_path_along_best_axis_1e-16_ohm_m2": 81.7, "resistivity_times_mean_free_path_along_worst_axis_1e-16_ohm_m2": 134}, "ground_state": {"method": "r²SCAN", "program": "dft", "energy_above_hull_meV_per_atom": 53, "magnetic_order": "none"}, "notes_on_the_results": {"notes": ["The plasma frequency is 1.24 eV at 7° from [101], 1.18 along b and 0.95 along [10−1], with a root mean square of 1.13. On their own k-mesh, these sums have 0.15 states per eV and atom at the Fermi level.", "The resistivity times λ is 81.7 × 10⁻¹⁶ Ω m² along b, 82.6 at 10° from [101] and 134 at 4° from [10−1], with a harmonic mean of 94.2.", "In this method it has few carriers, whose number rests on a slight overlap of the bands, so these figures are only rough."]}, "run_times": {"this_property": ["r²SCAN single point with band energies, 5 runs (11 atoms, 252 k-points): from 21 s (bands at 120 k-points) to 57 s (bands at 320 k-points) on 16 vCPUs (Intel Xeon), summing to 3.3 min.", "BoltzTraP2, band interpolation and Boltzmann transport, 3 runs (11 atoms, 4 bands): from 3 s (120 irreducible k-points) to 4 s (819 irreducible k-points) on 4 vCPUs (AMD EPYC), summing to 10 s.", "Together these used 53 vCPU-minutes."]}}